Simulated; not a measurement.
{"formula": "MgGaVO4", "space_group": "Imma", "property": "quasiparticle band gap", "method": {"name": "G₀W₀ from r²SCAN, without phonons or spin–orbit coupling, but for the values that name the coupling", "program": "VASP 6.6.1", "known_error": "In our tests on 16 magnetic insulators of 3d metals, G₀W₀ from r²SCAN missed the measured gap, mostly an optical one, by 0.35 eV on average and by 1.1 at worst, and was usually too narrow."}, "notes": ["The d orbitals of V are filled as in the ground state, but neither r²SCAN nor G₀W₀ has a U.", "Whether the gap is direct is judged in the zone of the magnetic cell, which is twice as large as the crystal's primitive cell and folds its bands.", "VASP gives the quasiparticle levels, in the ground state's magnetic order, and our own scripts extrapolate them in k-points and basis and interpolate them between k-points.", "The remaining notes are on the crystal's structure and ground state.", "r²SCAN+U can choose the wrong magnetic order, or give one to a crystal that really has none."], "structure": {"cell": {"a": 5.899, "b": 5.883, "c": 8.304}, "sites": [["Mg", "4c", 0.25, 0.25, 0.25], ["Ga", "4e", 0, 0.25, 0.6313], ["V", "4a", 0, 0, 0], ["O", "8h", 0, 0.0076, 0.238], ["O", "8i", 0.2418, 0.25, 0.0015]], "relaxed_in": "r²SCAN+U (U = 1 eV on V)", "starting_structure": "a calculated one from the Alexandria database"}, "values": {"band_gap_eV": 2.34, "gap_type": "indirect, but nearly direct", "least_direct_gap_eV": 2.53, "numerical_error_eV": 0.21, "band_gap_with_spin_orbit_eV": 2.34, "band_gap_in_r²SCAN_eV": 0.77, "quasiparticle_weight_at_valence_top": 0.7, "quasiparticle_weight_at_conduction_bottom": 0.7}, "ground_state": {"method": "r²SCAN+U", "program": "our DFT code", "energy_above_hull_meV_per_atom": 0, "band_gap_eV": 1.45, "magnetic_order": "antiferromagnetic"}, "notes_on_the_results": {"notes": ["By their charge within the atoms' spheres, the states at the top are 74% V d and 14% O p, and those at the bottom 72% V d. In these runs r²SCAN's own gap is 0.77 eV. The electrons' permittivity ε∞, in the RPA on r²SCAN's orbitals, is 4.2 on the finest mesh. The quasiparticles' weights Z are 0.70 at the top and 0.70 at the bottom.", "Convergence: meshes of 3 and 8 k-points, with the screening and the empty bands cut off at 100 eV, put the two edge states 2.35 eV apart. Extrapolating the mesh changes that by −0.01 eV, and extrapolating the basis by 0.00 eV. These steps are numerical, and only their sum is G₀W₀'s gap. The basis's effect was found on a coarse mesh, in the chemical cell with parallel spins, with cutoffs of up to 380 eV, and carried to these states by a fit on their orbitals. The gap's numerical error is about ±0.21 eV, mostly from the basis.", "With spin–orbit coupling and the spins along c, the gap is 2.34 eV. The shifts are those of like states in self-consistent r²SCAN+U, at the edges' k-points and others near them in energy. That run has a U of 4 eV, starts from the collinear filling of the d orbitals, and tries no other."]}, "run_times": {"this_property": ["Our DFT code, r²SCAN+U single point with band energies (28 atoms, 192 k-points, bands at 1 k-point, spin-polarised): 16 s on 16 vCPUs (AMD EPYC)."]}}